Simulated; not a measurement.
{"formula": "C14H10Cl4FeO2S7", "space_group": "P-1", "property": "relaxed structure and formation energy", "method": {"name": "r²SCAN+rVV10", "program": "dft", "known_error": "On molecular and organic crystals with hydrogen in our tests, none with a Hubbard U, it put 14 formation energies 0.1 eV per atom below their measured enthalpies, and made volumes 5% too small, on average. Its competing phases and elements may have used any of our builds. Put on one zero, their energies agreed within 0.13 meV per atom in nine of ten, but about one magnetic run in fifty ended in another state."}, "notes": ["The hull is built from a list of measured and predicted phases of these elements, in the same method. Most of those were relaxed by a learned potential and then loosely by DFT, which in a few left the potential's cell as it was.", "In our tests the cohesive energies of 22 transition metals missed by 0.4 eV per atom on average, and a compound carries its elements' errors in proportion.", "The formation energy leaves out zero-point energy, which matters with so much hydrogen.", "The cohesive energy is relative to free atoms, and not to free molecules.", "An organic compound can lie far above the hull and still keep, since its bonds change only over high barriers.", "The groups are judged by their atoms' distances, and leave out bonds to metals.", "A label such as H1 counts that element's sites, in the structure's order.", "Our list of phases has no other structure of this formula, so none was compared.", "Its gap is called direct or indirect in the zone of the magnetic cell, which is twice as large as the crystal's primitive cell and folds its bands.", "Without a U, the gap in r²SCAN+rVV10 of a compound with moments on an open d shell can be several times too narrow.", "r²SCAN+rVV10 can choose the wrong magnetic order, or give one to a crystal that really has none."], "values": {"formation_energy_eV_per_atom": -0.157, "energy_above_hull_meV_per_atom": 228, "cohesive_energy_eV_per_atom": 4.6, "band_gap_eV": 0.5, "gap_is_direct": true, "least_direct_gap_eV": 0.5, "density_g_per_cm3": 1.97, "volume_Å3_per_atom": 14.0, "magnetic_order": "antiferromagnetic", "kind_of_order_is_decided_in_this_method": true, "net_moment_μB_per_formula_unit": 0.0, "covalent_groups_of_non_metals_per_formula_unit": {"C14H10O2S7": 1}, "dimensions_of_bonding": 0, "is_polar": false, "nearest_neighbours_Å": {"H–C": 1.08, "C–O": 1.33, "C–C": 1.35, "C–S": 1.66, "Fe–Cl": 2.19}, "neighbours": {"Fe": "4 Cl (3 at 2.19 and 1 at 2.22 Å) [FeCl₄ tetrahedron]", "H1, H2, H3, H4, H5, H6, H7, H8, H9 and H10": "1 C at 1.08 to 1.09 Å", "C1 and C3": "1 O at 1.33 Å, 1 C at 1.37 Å (O–C–C 124 to 125°) and 1 S at 1.72 to 1.73 Å", "C2, C5, C12 and C14": "1 C at 1.38 to 1.41 Å and 2 S at 1.66 to 1.77 Å", "C4 and C8": "2 H at 1.08 to 1.09 Å (109 to 110° apart), 1 O at 1.45 to 1.46 Å and 1 C at 1.50 Å (O–C–C 110°)", "C6, C7 and C11": "2 H at 1.09 Å (106 to 107° apart) and 2 C at 1.49 to 1.56 Å (C–C–C 102 to 108°)", "C9, C10 and C13": "2 C at 1.35 to 1.49 Å (112 to 126° apart) and 1 S at 1.71 to 1.75 Å", "O1 and O2": "2 C at 1.33 to 1.46 Å (111 to 112° apart)", "S1, S2, S3, S4, S5 and S7": "2 C at 1.71 to 1.77 Å (94 to 98° apart)", "S6": "1 C at 1.66 Å", "Cl1, Cl2, Cl3 and Cl4": "1 Fe at 2.19 to 2.22 Å"}, "lowest_mixture_of_other_formulas": [{"formula": "C", "share_of_atoms": 0.342}, {"formula": "(H3O)Cl", "space_group": "R3m", "share_of_atoms": 0.263, "formation_energy_eV_per_atom": -0.969, "structure_is_from": "the Materials Project"}, {"formula": "S", "share_of_atoms": 0.167}, {"formula": "CH4", "space_group": "I-43m", "share_of_atoms": 0.132, "formation_energy_eV_per_atom": -0.258, "structure_is_from": "the Materials Project"}, {"formula": "FeCl3", "space_group": "R-3", "share_of_atoms": 0.07, "formation_energy_eV_per_atom": -1.153, "structure_is_from": "the Materials Project"}, {"formula": "FeS2", "space_group": "Pnnm", "share_of_atoms": 0.026, "formation_energy_eV_per_atom": -0.57, "structure_is_from": "the Materials Project"}], "energy_above_that_mixture_meV_per_atom": 228}, "measured": ["Measured at 296 K: a = 7.521 Å, b = 9.205 Å, c = 17.545 Å, α = 100.38°, β = 95.24° and γ = 108.58° (Shao et al., Journal of Materials Chemistry, 2009; COD 7200911). The relaxed volume is 4.8% smaller. In the measured cell, the relaxed fractional coordinates put every atom but H within 0.22 Å of its measured place, and every H within 0.36 Å. A measured place of H is often rough, above all where it was found with X-rays, which hardly see H and put it too near the atom that it is bonded to.", "Measured: volume 14.71 Å³/atom (296 K, diffraction)."], "structure": {"cell": {"a": 7.346, "b": 9.05, "c": 17.357, "alpha": 100.48, "beta": 94.68, "gamma": 108.46}, "sites": [["Fe", "2i", 0.1042, 0.0482, 0.1528], ["H", "2i", 0.0742, 0.6545, 0.7462], ["H", "2i", 0.0982, 0.4557, 0.0739], ["H", "2i", 0.1928, 0.6317, 0.9892], ["H", "2i", 0.2934, 0.3864, 0.0624], ["H", "2i", 0.2708, 0.6721, 0.819], ["H", "2i", 0.3527, 0.5312, 0.9587], ["H", "2i", 0.3928, 0.7987, 0.7063], ["H", "2i", 0.3749, 0.2461, 0.9664], ["H", "2i", 0.4624, 0.8596, 0.0399], ["H", "2i", 0.4689, 0.6321, 0.7105], ["C", "2i", 0.0847, 0.3754, 0.6732], ["C", "2i", 0.0956, 0.8317, 0.451], ["C", "2i", 0.136, 0.4477, 0.6116], ["C", "2i", 0.2026, 0.6212, 0.758], ["C", "2i", 0.2153, 0.9682, 0.5041], ["C", "2i", 0.2544, 0.4947, 0.0726], ["C", "2i", 0.3144, 0.5977, 0.0101], ["C", "2i", 0.3436, 0.6702, 0.7015], ["C", "2i", 0.3649, 0.6064, 0.1483], ["C", "2i", 0.4105, 0.1699, 0.6324], ["C", "2i", 0.4852, 0.7518, 0.0515], ["C", "2i", 0.4694, 0.2501, 0.5716], ["C", "2i", 0.4865, 0.7446, 0.1366], ["C", "2i", 0.4755, 0.2317, 0.7138], ["O", "2i", 0.1399, 0.4491, 0.7494], ["O", "2i", 0.2488, 0.5994, 0.62], ["S", "2i", 0.0409, 0.3339, 0.5173], ["S", "2i", 0.0714, 0.8197, 0.35], ["S", "2i", 0.237, 0.9779, 0.6046], ["S", "2i", 0.3529, 0.1374, 0.4759], ["S", "2i", 0.3555, 0.5827, 0.2444], ["S", "2i", 0.3747, 0.566, 0.4167], ["S", "2i", 0.3825, 0.1184, 0.7802], ["Cl", "2i", 0.0177, 0.7883, 0.1388], ["Cl", "2i", 0.1153, 0.8895, 0.9148], ["Cl", "2i", 0.1376, 0.1674, 0.2791], ["Cl", "2i", 0.3898, 0.138, 0.1159]], "relaxed_in": "r²SCAN+rVV10", "before_relaxation": {"source": "a measured one from the Crystallography Open Database", "space_group": "P-1", "cell": {"a": 7.521, "b": 9.205, "c": 17.545, "alpha": 100.38, "beta": 95.24, "gamma": 108.58}, "sites": [["Fe", "2i", 0.0988, 0.0611, 0.1587], ["H", "2i", 0.1067, 0.6419, 0.7467], ["H", "2i", 0.1092, 0.4847, 0.0747], ["H", "2i", 0.2023, 0.6299, 0.9898], ["H", "2i", 0.2701, 0.4148, 0.0641], ["H", "2i", 0.2779, 0.6565, 0.8077], ["H", "2i", 0.3508, 0.5484, 0.9734], ["H", "2i", 0.3892, 0.768, 0.7067], ["H", "2i", 0.4169, 0.2368, 0.9645], ["H", "2i", 0.4366, 0.8492, 0.0441], ["H", "2i", 0.4482, 0.6212, 0.7068], ["C", "2i", 0.0878, 0.368, 0.67], ["C", "2i", 0.0919, 0.834, 0.4536], ["C", "2i", 0.1349, 0.4398, 0.6094], ["C", "2i", 0.2126, 0.6086, 0.7557], ["C", "2i", 0.2132, 0.9671, 0.5065], ["C", "2i", 0.2416, 0.5092, 0.0739], ["C", "2i", 0.3062, 0.6066, 0.0129], ["C", "2i", 0.3439, 0.6567, 0.6985], ["C", "2i", 0.3563, 0.6176, 0.1494], ["C", "2i", 0.4142, 0.1637, 0.6335], ["C", "2i", 0.4664, 0.7602, 0.053], ["C", "2i", 0.4696, 0.2425, 0.5729], ["C", "2i", 0.4741, 0.7514, 0.1376], ["C", "2i", 0.4822, 0.2244, 0.7139], ["O", "2i", 0.1457, 0.4387, 0.7461], ["O", "2i", 0.2468, 0.5895, 0.6181], ["S", "2i", 0.0417, 0.329, 0.5156], ["S", "2i", 0.0654, 0.824, 0.3539], ["S", "2i", 0.2393, 0.9766, 0.606], ["S", "2i", 0.3499, 0.1327, 0.4784], ["S", "2i", 0.3501, 0.5945, 0.2448], ["S", "2i", 0.3737, 0.5786, 0.4169], ["S", "2i", 0.3934, 0.1129, 0.7798], ["Cl", "2i", 0.0154, 0.8071, 0.1475], ["Cl", "2i", 0.1225, 0.8822, 0.9066], ["Cl", "2i", 0.1359, 0.1785, 0.284], ["Cl", "2i", 0.3719, 0.149, 0.1186]]}}, "notes_on_the_results": {"notes": ["DFT reaches this structure both by itself and after a learned potential has taken the relaxation's first steps. No distortion of lower symmetry was looked for, except any that an order of spins or orbitals brings, so the crystal may be unstable against one.", "The strongest bonds, judged by their lengths, form separate C₁₄H₁₀O₂S₇ and FeCl₄ groups, and the shortest contact between those is H–H at 2.15 Å. That joins two of one kind of part, and not parts of different kinds. Between atoms other than H it is O–Cl at 3.17 Å.", "The formation energy is relative to ferromagnetic bcc Fe, H₂ molecules, graphite, O₂ molecules, orthorhombic S₈ and Cl₂ molecules.", "The FeS₂ in the mixture lies 7 meV per atom below its usual form, which is in space group Pa-3 (COD 7700358)."]}, "run_times": {"relaxation_and_ground_state": ["The learned potential PET-OMat, first guess at the structure, which DFT may not use (76 atoms): 55 s on 4 vCPUs (AMD EPYC).", "r²SCAN+rVV10 single point, 26 runs: from 16 s (76 atoms, 16 k-points, spin-polarised, light settings) to 98 s (76 atoms, 48 k-points, spin-polarised) on 16 vCPUs, summing to 23 min.", "r²SCAN+rVV10 relaxation, 7 runs (spin-polarised): from 70 s (76 atoms, 24 k-points, 2 steps) to 3.9 min (76 atoms, 18 k-points, 16 steps) on 16 vCPUs, summing to 16 min.", "r²SCAN+rVV10 single point with band energies, 2 runs (152 atoms, 24 k-points, spin-polarised): 6.8 min (bands at 36 k-points) and 8.0 min (bands at 58 k-points) on 16 vCPUs (Intel Xeon).", "Together these used 14 vCPU-hours."]}}